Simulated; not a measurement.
{"formula": "Mg2FeIr5B2", "space_group": "P4/mbm", "property": "orbital make-up of the electronic states", "method": {"name": "r²SCAN, with Löwdin's projections of the states", "program": "our DFT code", "known_error": "In our tests on 61 crystals, our DFT code and VASP agreed within 0.05 eV on a centre and 1 point on a share nine times in ten, but another choice of orbitals often changes a share by 10 to 60% of itself, and typically moves a centre by 0.1 eV, or by 0.3 for an early metal's d and 0.7 for a metal's p."}, "notes": ["Our DFT code projects the states on free atoms' orbitals, made orthogonal by Löwdin's method, and our own script averages over energy, so counts and shares are approximate.", "A shell's centre is the mean energy of the middle 80% of its filled states, over all its element's atoms, and its marks are the means around their 10% and 90% points. Its count includes its share of the bonds, so a formally empty shell has one too.", "Energies are from the Fermi level, and states are counted down to −12 eV, or −17 for B 2p. A shell may have gaps between its marks, so its centre is a mean and needn't be a level. Weight in a distant band can pull a mark far out, and the centre too.", "Densities of states are of both spins, and are converged to about 5%, except beside narrow peaks and in dips. Those at the Fermi level are averaged over about 0.1 eV, so beside a steep edge they take in its tail.", "The rest of the states lies in shells that aren't named, such as most elements' outer s, or in no orbital, as between the atoms. Most metals' empty p shells aren't projected on, so their neighbours' counts and shares take in part of that weight.", "These states are calculated without spin–orbit coupling, which would split Ir 5d.", "The remaining notes are on the crystal's structure and ground state.", "r²SCAN can give a metal moments that are too large, or that the real one lacks, and can choose the wrong order."], "structure": {"cell": {"a": 9.375, "c": 2.919}, "sites": [["Mg", "4g", 0.1766, 0.6766, 0], ["Fe", "2a", 0, 0, 0], ["Ir", "2c", 0, 0.5, 0.5], ["Ir", "8j", 0.0711, 0.2141, 0.5], ["B", "4g", 0.3742, 0.8742, 0]], "relaxed_in": "r²SCAN", "starting_structure": "a calculated one from the Materials Project"}, "values": {"filled_shells": {"Fe 3d": {"electrons_per_atom": 6.4, "centre_eV": -3.81, "lower_mark_eV": -5.6, "upper_mark_eV": -1.4}, "Ir 5d": {"electrons_per_atom": 8.1, "centre_eV": -3.29, "lower_mark_eV": -6.3, "upper_mark_eV": -1.0}, "B 2p": {"electrons_per_atom": 2.7, "centre_eV": -5.32, "lower_mark_eV": -7.8, "upper_mark_eV": -1.6}}, "states_at_the_fermi_level_per_eV_per_atom": 0.27, "mean_states_per_eV_per_atom_in_ranges_from_the_fermi_level": {"−1.5 to 0 eV": 0.65, "−0.3 to 0 eV": 0.26, "0 to 0.3 eV": 0.26, "0 to 1.5 eV": 0.38}, "shares_at_the_fermi_level_percent": {"Ir 5d": 51, "Fe 3d": 16, "B 2p": 12, "the rest": 22}, "states_at_the_fermi_level_per_eV_per_atom_of_its_element": {"Fe 3d": 0.43, "Ir 5d": 0.28, "B 2p": 0.16}}, "ground_state": {"method": "r²SCAN", "program": "our DFT code", "energy_above_hull_meV_per_atom": 0, "magnetic_order": "antiferromagnetic"}, "notes_on_the_results": {"notes": ["Within 1.5 eV of the Fermi level the density of states, per eV and atom and averaged over about 0.1 eV, is highest (1.03) at the lower end of that range. Within 1.5 eV of the Fermi level it is lowest (0.20) at +0.55 eV."]}, "run_times": {"this_property": ["Our DFT code, r²SCAN single point with density of states (40 atoms, 108 k-points, 550-point k-mesh for the density of states, spin-polarised): 5.0 min on 16 vCPUs (AMD EPYC)."]}}